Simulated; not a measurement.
{"material": "Bi(0001) on Pt₂Si(100) (ThH₂ structure)", "family": "metal films on silicides and a germanide", "design": {"metal": "Bi(0001)", "substrate": "Pt2Si(100)"}, "interface": "Bi(0001) on Pt₂Si(100) (ThH₂ structure)", "metal_structure": "α-arsenic", "model": "A clean film on a clean face, at 0 K. It is strained to a common cell with at least six of its atoms to a layer, and never to a smaller one or a multiple of that, even where the two lattices match, so it usually meets the face at many different sites. The work of adhesion is the work to part them, or twice the metal's surface energy if that is less. The contact angle follows from it by the Young–Dupré equation.", "method": "r²SCAN+rVV10 with PAW at 450 eV, in the DFT code. The learned potential PET-MAD searched for the face's reconstruction and the film's placing, and DFT relaxed the lowest that it found, with the ceramic's lower half held and the film's outer layers rigid. There is no dipole correction. Each material's crystal and surface energy, and an insulator's band edges, were calculated once beforehand, and aren't among this design's timed runs.", "check_against_measurements": {"summary": "No measurement of wetting was found for these crystals, so the values are unchecked. On insulating oxides and halides, the same method's changes were 0.73 J/m² off, against 0.84 for predicting none.", "properties": {}}, "warnings": ["There is no spin–orbit coupling, which weakens the bonds of metallic bismuth, and lowers the conduction edge of a compound of lead or bismuth."], "work_of_adhesion_J_per_m2": 0.62, "work_to_part_J_per_m2": 1.22, "work_to_part_before_sides_relax_J_per_m2": 1.33, "work_to_part_by_PET_MAD_J_per_m2": 0.87, "contact_angle_degrees": 0, "metal_surface_energy_J_per_m2": 0.31, "ceramic_surface_energy_mean_of_both_faces_J_per_m2": 2.01, "first_layer_above_highest_ceramic_atom_angstrom": 2.59, "first_layer_to_nearest_ceramic_atom": {"Bi–Pt": {"least_angstrom": 2.71, "mean_angstrom": 2.77}, "Bi–Si": {"least_angstrom": 3.42, "mean_angstrom": 3.77}}, "in_the_top_angstrom_of_a_cell_of_the_bare_face": "1 Si and 2 Pt", "area_angstrom2": 140.1, "film_principal_strains": [0.005, -0.0157], "angle_as_laid_between_film_shortest_in_plane_bond_and_face_shortest_repeat_degrees": 29.5, "k_mesh": [3, 2, 1], "crystals": ["Pt₂Si is indexed in I4/mmm, with a = 3.935 Å, c = 5.933 Å, as DFT relaxed it. It started from the Crystallography Open Database's entry 1539010, which PET-MAD relaxed first.", "Bi is indexed in R-3m, with a = 4.521 Å, c = 12.034 Å, as DFT relaxed it. It started from the Crystallography Open Database's entry 9009658, which PET-MAD relaxed first."], "structure_relaxed_by_PET_MAD": {"cell_angstrom": [[7.869, 0.0, 0.0], [0.0, 17.799, 0.0], [0.0, 0.0, 31.411]], "elements": ["Pt", "Pt", "Pt", "Pt", "Pt", "Pt", "Pt", "Pt", "Pt", "Pt", "Pt", "Pt", "Si", "Si", "Si", "Si", "Si", "Si", "Pt", "Pt", "Pt", "Pt", "Pt", "Pt", "Pt", "Pt", "Pt", "Pt", "Pt", "Pt", "Si", "Si", "Si", "Si", "Si", "Si", "Pt", "Pt", "Pt", "Pt", "Pt", "Pt", "Pt", "Pt", "Pt", "Pt", "Pt", "Pt", "Si", "Si", "Si", "Si", "Si", "Si", "Pt", "Pt", "Pt", "Pt", "Pt", "Pt", "Pt", "Pt", "Pt", "Pt", "Pt", "Pt", "Si", "Si", "Si", "Si", "Si", "Si", "Pt", "Pt", "Pt", "Pt", "Pt", "Pt", "Pt", "Pt", "Pt", "Pt", "Pt", "Pt", "Si", "Si", "Si", "Si", "Si", "Si", "Bi", "Bi", "Bi", "Bi", "Bi", "Bi", "Bi", "Bi", "Bi", "Bi", "Bi", "Bi", "Bi", "Bi", "Bi", "Bi", "Bi", "Bi", "Bi", "Bi", "Bi", "Bi", "Bi", "Bi", "Bi", "Bi", "Bi", "Bi", "Bi", "Bi", "Bi", "Bi", "Bi", "Bi", "Bi", "Bi", "Bi", "Bi", "Bi", "Bi", "Bi", "Bi", "Bi", "Bi", "Bi", "Bi", "Bi", "Bi"], "positions_angstrom": [[1.964, 4.548, 5.615], [1.964, 10.481, 5.615], [1.964, 16.414, 5.615], [5.899, 4.548, 5.615], [5.899, 10.481, 5.615], [5.899, 16.414, 5.615], [1.964, 1.379, 5.616], [1.964, 7.312, 5.616], [1.964, 13.245, 5.616], [5.899, 1.379, 5.616], [5.899, 7.312, 5.616], [5.899, 13.245, 5.616], [7.866, 17.796, 5.5], [7.866, 5.931, 5.5], [7.866, 11.864, 5.5], [3.931, 17.796, 5.5], [3.931, 5.931, 5.5], [3.931, 11.864, 5.5], [7.868, 1.495, 7.544], [7.868, 7.428, 7.544], [7.868, 13.361, 7.544], [3.933, 1.495, 7.544], [3.933, 7.428, 7.544], [3.933, 13.361, 7.544], [7.868, 4.436, 7.544], [7.868, 10.369, 7.544], [7.868, 16.302, 7.544], [3.933, 4.436, 7.544], [3.933, 10.369, 7.544], [3.933, 16.302, 7.544], [1.966, 2.966, 7.466], [1.966, 8.898, 7.466], [1.966, 14.831, 7.466], [5.9, 2.966, 7.466], [5.9, 8.898, 7.466], [5.9, 14.831, 7.466], [1.967, 4.45, 9.503], [1.967, 10.383, 9.503], [1.967, 16.316, 9.503], [5.902, 4.45, 9.503], [5.902, 10.383, 9.503], [5.902, 16.316, 9.503], [1.967, 1.483, 9.503], [1.967, 7.416, 9.503], [1.967, 13.349, 9.503], [5.902, 1.483, 9.503], [5.902, 7.416, 9.503], [5.902, 13.349, 9.503], [0.0, 0.0, 9.503], [0.0, 5.933, 9.503], [0.0, 11.866, 9.503], [3.935, 0.0, 9.503], [3.935, 5.933, 9.503], [3.935, 11.866, 9.503], [7.888, 1.506, 11.466], [7.871, 7.442, 11.465], [7.856, 13.36, 11.478], [3.915, 1.503, 11.464], [3.932, 7.444, 11.465], [3.948, 13.36, 11.481], [7.848, 4.425, 11.464], [7.881, 10.368, 11.482], [7.866, 16.285, 11.466], [3.953, 4.423, 11.468], [3.921, 10.368, 11.479], [3.934, 16.285, 11.466], [1.967, 2.986, 11.596], [1.966, 8.902, 11.624], [1.967, 14.818, 11.582], [5.901, 2.946, 11.598], [5.902, 8.913, 11.582], [5.901, 14.829, 11.622], [1.963, 4.538, 13.471], [1.965, 10.451, 13.55], [1.963, 16.373, 13.483], [5.898, 4.48, 13.527], [5.899, 10.425, 13.512], [5.898, 16.4, 13.508], [1.962, 1.453, 13.527], [1.965, 7.329, 13.51], [1.964, 13.307, 13.515], [5.897, 1.391, 13.472], [5.898, 7.356, 13.485], [5.901, 13.282, 13.552], [7.894, 17.804, 13.376], [7.839, 5.93, 13.376], [7.867, 11.867, 13.403], [3.903, 17.8, 13.376], [3.959, 5.929, 13.376], [3.933, 11.868, 13.403], [9.936, 19.669, 16.229], [13.811, 17.374, 16.215], [9.875, 24.202, 16.217], [13.873, 21.89, 16.235], [9.941, 28.493, 16.314], [13.78, 26.48, 15.933], [9.846, 32.876, 15.937], [13.874, 30.87, 16.312], [11.27, 21.922, 17.828], [15.211, 19.639, 17.836], [11.377, 26.319, 17.867], [15.086, 24.263, 17.744], [11.243, 30.825, 17.837], [15.176, 28.532, 17.827], [11.154, 17.297, 17.743], [15.307, 33.042, 17.862], [12.568, 19.678, 20.287], [8.634, 17.453, 20.287], [12.568, 24.128, 20.287], [8.634, 21.903, 20.287], [12.568, 28.578, 20.287], [8.634, 26.353, 20.287], [12.568, 33.027, 20.287], [8.634, 30.802, 20.287], [9.945, 19.678, 21.9], [13.88, 17.453, 21.9], [9.945, 24.128, 21.9], [13.88, 21.903, 21.9], [9.945, 28.578, 21.9], [13.88, 26.353, 21.9], [9.945, 33.027, 21.9], [13.88, 30.802, 21.9], [11.257, 21.903, 24.298], [15.191, 19.678, 24.298], [11.257, 26.353, 24.298], [15.191, 24.128, 24.298], [11.257, 30.802, 24.298], [15.191, 28.578, 24.298], [11.257, 17.453, 24.298], [15.191, 33.027, 24.298], [12.568, 19.678, 25.911], [8.634, 17.453, 25.911], [12.568, 24.128, 25.911], [8.634, 21.903, 25.911], [12.568, 28.578, 25.911], [8.634, 26.353, 25.911], [12.568, 33.027, 25.911], [8.634, 30.802, 25.911]]}, "structure_relaxed_by_DFT": {"cell_angstrom": [[7.869, 0.0, 0.0], [0.0, 17.799, 0.0], [0.0, 0.0, 31.411]], "elements": ["Pt", "Pt", "Pt", "Pt", "Pt", "Pt", "Pt", "Pt", "Pt", "Pt", "Pt", "Pt", "Si", "Si", "Si", "Si", "Si", "Si", "Pt", "Pt", "Pt", "Pt", "Pt", "Pt", "Pt", "Pt", "Pt", "Pt", "Pt", "Pt", "Si", "Si", "Si", "Si", "Si", "Si", "Pt", "Pt", "Pt", "Pt", "Pt", "Pt", "Pt", "Pt", "Pt", "Pt", "Pt", "Pt", "Si", "Si", "Si", "Si", "Si", "Si", "Pt", "Pt", "Pt", "Pt", "Pt", "Pt", "Pt", "Pt", "Pt", "Pt", "Pt", "Pt", "Si", "Si", "Si", "Si", "Si", "Si", "Pt", "Pt", "Pt", "Pt", "Pt", "Pt", "Pt", "Pt", "Pt", "Pt", "Pt", "Pt", "Si", "Si", "Si", "Si", "Si", "Si", "Bi", "Bi", "Bi", "Bi", "Bi", "Bi", "Bi", "Bi", "Bi", "Bi", "Bi", "Bi", "Bi", "Bi", "Bi", "Bi", "Bi", "Bi", "Bi", "Bi", "Bi", "Bi", "Bi", "Bi", "Bi", "Bi", "Bi", "Bi", "Bi", "Bi", "Bi", "Bi", "Bi", "Bi", "Bi", "Bi", "Bi", "Bi", "Bi", "Bi", "Bi", "Bi", "Bi", "Bi", "Bi", "Bi", "Bi", "Bi"], "positions_angstrom": [[1.964, 4.548, 5.615], [1.964, 10.481, 5.615], [1.964, 16.414, 5.615], [5.899, 4.548, 5.615], [5.899, 10.481, 5.615], [5.899, 16.414, 5.615], [1.964, 1.379, 5.616], [1.964, 7.312, 5.616], [1.964, 13.245, 5.616], [5.899, 1.379, 5.616], [5.899, 7.312, 5.616], [5.899, 13.245, 5.616], [7.866, 17.796, 5.5], [7.866, 5.931, 5.5], [7.866, 11.864, 5.5], [3.931, 17.796, 5.5], [3.931, 5.931, 5.5], [3.931, 11.864, 5.5], [7.868, 1.495, 7.544], [7.868, 7.428, 7.544], [7.868, 13.361, 7.544], [3.933, 1.495, 7.544], [3.933, 7.428, 7.544], [3.933, 13.361, 7.544], [7.868, 4.436, 7.544], [7.868, 10.369, 7.544], [7.868, 16.302, 7.544], [3.933, 4.436, 7.544], [3.933, 10.369, 7.544], [3.933, 16.302, 7.544], [1.966, 2.966, 7.466], [1.966, 8.898, 7.466], [1.966, 14.831, 7.466], [5.9, 2.966, 7.466], [5.9, 8.898, 7.466], [5.9, 14.831, 7.466], [1.967, 4.45, 9.503], [1.967, 10.383, 9.503], [1.967, 16.316, 9.503], [5.902, 4.45, 9.503], [5.902, 10.383, 9.503], [5.902, 16.316, 9.503], [1.967, 1.483, 9.503], [1.967, 7.416, 9.503], [1.967, 13.349, 9.503], [5.902, 1.483, 9.503], [5.902, 7.416, 9.503], [5.902, 13.349, 9.503], [0.0, 0.0, 9.503], [0.0, 5.933, 9.503], [0.0, 11.866, 9.503], [3.935, 0.0, 9.503], [3.935, 5.933, 9.503], [3.935, 11.866, 9.503], [7.879, 1.506, 11.462], [7.876, 7.438, 11.46], [7.855, 13.37, 11.467], [3.92, 1.511, 11.454], [3.923, 7.437, 11.461], [3.944, 13.367, 11.473], [7.853, 4.424, 11.454], [7.879, 10.367, 11.474], [7.858, 16.296, 11.461], [3.946, 4.429, 11.462], [3.921, 10.363, 11.468], [3.941, 16.295, 11.459], [1.965, 2.988, 11.534], [1.965, 8.899, 11.564], [1.966, 14.826, 11.527], [5.899, 2.946, 11.535], [5.9, 8.906, 11.528], [5.9, 14.834, 11.562], [1.965, 4.524, 13.451], [1.968, 10.44, 13.504], [1.966, 16.402, 13.429], [5.9, 4.462, 13.476], [5.898, 10.433, 13.466], [5.903, 16.401, 13.478], [1.965, 1.473, 13.473], [1.969, 7.334, 13.479], [1.963, 13.305, 13.468], [5.9, 1.41, 13.454], [5.9, 7.331, 13.43], [5.903, 13.299, 13.504], [7.89, 17.815, 13.384], [7.851, 5.916, 13.374], [7.87, 11.869, 13.4], [3.916, 17.817, 13.373], [3.954, 5.918, 13.385], [3.936, 11.868, 13.399], [9.938, 19.71, 16.149], [13.8, 17.403, 16.162], [9.868, 24.179, 16.171], [13.876, 21.862, 16.157], [9.923, 28.448, 16.245], [13.775, 26.527, 15.819], [9.842, 32.829, 15.825], [13.857, 30.919, 16.244], [11.281, 21.916, 17.761], [15.221, 19.657, 17.766], [11.404, 26.308, 17.774], [15.034, 24.294, 17.638], [11.194, 30.814, 17.725], [15.124, 28.55, 17.718], [11.097, 17.278, 17.632], [15.333, 33.066, 17.768], [12.58, 19.675, 20.216], [8.645, 17.45, 20.216], [12.58, 24.125, 20.216], [8.645, 21.9, 20.216], [12.58, 28.575, 20.216], [8.645, 26.35, 20.216], [12.58, 33.024, 20.216], [8.645, 30.799, 20.216], [9.957, 19.675, 21.829], [13.891, 17.45, 21.829], [9.957, 24.125, 21.829], [13.891, 21.9, 21.829], [9.957, 28.575, 21.829], [13.891, 26.35, 21.829], [9.957, 33.024, 21.829], [13.891, 30.799, 21.829], [11.268, 21.9, 24.227], [15.203, 19.675, 24.227], [11.268, 26.35, 24.227], [15.203, 24.125, 24.227], [11.268, 30.799, 24.227], [15.203, 28.575, 24.227], [11.268, 17.45, 24.227], [15.203, 33.024, 24.227], [12.58, 19.675, 25.84], [8.645, 17.45, 25.84], [12.58, 24.125, 25.84], [8.645, 21.9, 25.84], [12.58, 28.575, 25.84], [8.645, 26.35, 25.84], [12.58, 33.024, 25.84], [8.645, 30.799, 25.84]]}, "work_of_adhesion_is_capped": "The calculated work to part is larger than the metal's own work of cohesion, so the work of adhesion is the latter. The work to part is the interface's, and a margin of under about 0.1 J/m² doesn't settle which would break first.", "run_times": ["search of a film's placings with PET-MAD (138 atoms): 113 s on 16 vCPUs (AMD EPYC).", "r²SCAN+rVV10 relaxation of a slab, 5 runs (48 to 138 atoms): 89 to 886 s each on 16 vCPUs (Intel Xeon)."]}